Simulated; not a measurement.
{"formula": "Sc2CoGaSe", "space_group": "P4/nmm", "property": "magnetic moments under pressure", "method": {"name": "r²SCAN, from cells of slightly less and more volume with the shape and atoms relaxed, at 0 K", "program": "dft", "known_error": "In our tests of r²SCAN on three strongly magnetic metals, the net moment's fall with pressure was within 12% of the measured one in two of them, but three times too small in YFe₂, and in 29 crystals whose d ln m/d ln V was 1 or more, another meta-GGA found no magnetic order in half, and typically differed by a factor of two in the rest."}, "notes": ["The remaining notes are on the crystal's structure and ground state.", "r²SCAN can give a metal moments that are too large, or that the real one lacks, and can choose the wrong order."], "values": {"log_moment_slope_with_log_volume": 3.13, "hydrostatic_bulk_modulus_GPa": 87.5}, "structure": {"origin_choice": 2, "cell": {"a": 3.942, "c": 11.632}, "sites": [["Sc", "2c", 0.25, 0.25, 0.1576], ["Sc", "2c", 0.25, 0.25, 0.6289], ["Co", "2a", 0.75, 0.25, 0], ["Ga", "2c", 0.25, 0.25, 0.8772], ["Se", "2c", 0.25, 0.25, 0.3921]], "relaxed_in": "r²SCAN", "starting_structure": "a calculated one from the Alexandria database"}, "ground_state": {"method": "r²SCAN", "program": "dft", "energy_above_hull_meV_per_atom": 18, "magnetic_order": "antiferromagnetic"}, "notes_on_the_results": {"notes": ["With 2% less and more volume (steps of 0.02 in ln V), and the shape and atoms relaxed, in the same magnetic order, the pressure changes by +1.82 and −1.68 GPa, which is a bulk modulus of 87.5 GPa. Each 1% of volume changes a by 0.36% and c by 0.28%.", "The integral of the spin density's size, which is 0.26 μB per atom, changes by −6.72% when squeezed and by +5.82% when stretched, so d ln m/d ln V is 3.13."]}, "run_times": {"this_property": ["r²SCAN relaxation in a fixed cell, 5 runs (20 atoms, 324 k-points, spin-polarised): from 52 s (1 step) to 2.0 min (4 steps) on 16 vCPUs (AMD EPYC), summing to 8.3 min."]}}